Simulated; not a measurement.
{"property": "capture of carriers at a defect's level", "host": "β-Ga₂O₃", "formula": "Ga2O3", "space_group": "C2/m", "defect": "Ca on a site of Ga next to a vacancy of Ga", "symbol": "Ca_Ga–v_Ga", "level": "(+2/+1)", "lies_on": "site 1 of Ga's 2 kinds (4 O at a mean 1.84 Å in the crystal) and site 1 of Ga's 2 kinds (4 O at a mean 1.84 Å in the crystal)", "method": "Every value is calculated by DFT, and not measured, in our plane-wave PAW DFT code. Each is under its method's name: the screened hybrid HSE06; DD-r²SCAN, which is r²SCAN with a share of 1/ε∞ = 0.265 of unscreened exact exchange; the middle-range hybrid HISS; or plain r²SCAN, whose gap is too narrow. The cell has 170 sites, on r²SCAN's lattice, with one mean-value k-point and smooth cutoffs centred on 510 eV (HSE06 and HISS) and 540 eV (DD-r²SCAN and r²SCAN). Each charge's start came from a search of many sites, shapes and spins in r²SCAN and HSE06, on an earlier build. HSE06 relaxed those starts. To find two states that a downhill path joins, one charge's structure is then given the other charge and relaxed. Each method relaxed both states at those spins, and followed each along the line through the minima, with closed shells kept unpolarised. Lower electronic states were searched for at both minima's structures, and not at the other points. The points take a looser SCF tolerance than the default, which moved a test's energy by under 0.2 meV. Where the carrier leaves its orbital on the defect, the difference of the two curves is extended as a straight line. Levels have Kumagai and Oba's correction (Phys. Rev. B 89, 195205), and count from that method's own band edges. The ions beyond the cell are added, as a second vibration that a point charge displaces, to the relaxation energies, Huang–Rhys factors, light, barriers and cross-sections. Cross-sections follow Alkauskas, Yan and Van de Walle (Phys. Rev. B 90, 075202), on each method's anharmonic curves. All take HSE06's electron–phonon coupling with the bands within 26 meV of the edge, uncorrected for the cell's charge, and a point charge's Sommerfeld factor at HSE06's harmonic mean mass. That analysis is by our own code. There is no spin–orbit coupling, dispersion term, vibrational entropy or narrowing of the gap by vibrations.", "lab_check": {"result": "This kind missed most of the marks that were set before it was compared with measurements. Only its levels passed. The figures are HSE06's, mostly for Si, Ge and GaN, and no gate oxide or silicon nitride was checked.", "levels": "Passed in HSE06 and DD-r²SCAN, and missed in the other two. 55 of 57 were found, and missed by 0.13 eV on average (10% of the gap), and by up to 0.67. DD-r²SCAN's missed by 0.13, HISS's by 0.18 and r²SCAN's by 0.28. Differences within a host missed by 0.14 eV, which is 90% of their mean size, though those over 0.2 eV had the right sign in 93% of pairs. The only three in oxides (Ga₂O₃ and ZnO) were all about 0.4 eV too shallow (34 to 71% of their depth). HSE06's gaps of GaN and AlN are 8% too narrow, and the other hybrids' 5 to 16% too wide. Oxides' gaps may be further off.", "relaxation_energies": "Missed. 20 were too large by 0.17 eV on average (53% of the measured mean), as an offset and not a factor, and the other hybrids' were larger still. In GaN about 0.07 eV of that comes from how the measured ones are defined. Changes within a host were good to 28%, and those over 0.1 eV had the right sign in 96% of pairs. Ten phonon energies were 37% too low, largely as they leave out the ions beyond the cell.", "light": "Missed. All 16 energies were too low, by 0.45 eV on average (17%; DD-r²SCAN's missed by 12% and HISS's by 11%) and by up to 1.3 in ZnO, though changes over 0.2 eV within a host all had the right sign. Ten widths in GaN were within 11% on average, but their order was unreliable.", "cross_sections": "Missed badly. 30 of 44 got a value. The 16 that release under three times their relaxation energy were off by a median factor of 10, and by up to 10⁵. The other 14 were off by a median factor of about 6,000, and by up to 10¹⁰ or more, nearly all too low, as were all 7 at attractive centres.", "barriers": "Missed. The cross-sections' own had a value for only 11, which missed by 0.02 eV on average, or as much as their size. Of the 16 classical barriers on the curves, 8 were under 0.1 eV, and the rest were 0.12 to 2.3 eV. So a high barrier or a small cross-section here doesn't show that the real capture is slow."}, "known_error": "A random sample, of 69 levels of 25 defects, was repeated in HSE06 in a cell about twice as large, at one k-point. In gaps over 2 eV the levels moved by 0.3% of the gap on average, the relaxation energies by 1.5% of their mean and the barriers by 5% of theirs. In narrower gaps those were 1.3%, 7% and 27%, the last mostly in a few cases. Cross-sections typically moved under twofold, but at worst by over 10⁵ (in Ge). By the later, fuller set of those repeats, about one in nine distances between the minima, and one in seven Huang–Rhys factors, moved by 10% or more. Searching 26 crossings in all coordinates changed their barriers by about 20% of their mean, and lowered 5 by over 0.1 eV. In a small cell, VASP's HSE06 repeated 172 sums of the two relaxation energies to 0.3% of their mean in the wider gaps, and to 0.5% in the narrower. In one more it ended in another electronic state, and was 55% higher. A barrier that rests on an extended curve is rough. Searching 61 defects again, with three times the random moves, found a lower state at 7 of their 183 stable charges (4%).", "definitions": "Q is the mass-weighted distance along the straight line from the higher charge's minimum (x = 0) to the lower's (x = 1). A charge's relaxation energy is its energy at the other's structure above its own minimum. Its phonon energy is from the cell's curvature along Q about that minimum, and its Huang–Rhys factor counts the phonons in its relaxation. A barrier on the curves is the least classical energy at which the two states meet, with the carrier at its band's edge. Tunnelling or a crossing off the line can make a real activation energy far lower, and a repulsive centre's field adds to it. Marcus's is (released − λ)²/4λ, for the mean relaxation energy λ, where the two are within twofold. A capture is inverted if it releases more than the final charge's relaxation energy. Light's energies are vertical ones, between the level and that band's edge. They're given where they lie in the gap and both charges keep the carrier on the defect, and don't show that it glows. A width is at half height, for a Gaussian. It takes one vibration along the line for all those in the cell, and so is narrower than they would give wherever soft and stiff ones both take part. A cross-section is for direct capture by many phonons alone, into one final structure, and is the coefficient over √(3kT/m), with the density-of-states mass. It leaves out capture through excited or hydrogen-like states, other vibrations, Auger capture and light, so a real one can be far larger. The carrier is taken to be in its band, though many oxides trap holes by themselves. A host's atom between the sites, with an empty site beside it, has sometimes just swung aside by about 1 Å, with its bonds whole. A small v is a vacancy.", "notes_with_values_in_HSE06_unless_they_name_another_method": ["In this host HSE06 traps a hole with no defect, about 0.24 eV from its band's edge. So a defect binds one only by as much as its level is deeper than that.", "Some of these results are doubtful; see the notes after them."], "band_gap_eV": {"HSE06": 4.21, "DD-r²SCAN": 5.54, "HISS": 5.39, "r²SCAN": 3.02}, "level_above_valence_band_eV": {"HSE06": 0.75, "DD-r²SCAN": 1.58, "HISS": 1.42, "r²SCAN": -0.06}, "distance_between_the_minima_u½Å": {"HSE06": 2.59, "DD-r²SCAN": 2.64, "HISS": 2.7, "r²SCAN": 2.33}, "longest_move_of_an_atom_Å": {"HSE06": 0.18, "DD-r²SCAN": 0.19, "HISS": 0.19, "r²SCAN": 0.16}, "part_of_each_relaxation_energy_from_ions_beyond_the_cell_eV": 0.3, "states": [{"charge": 2, "net_spin_μB": 4, "structure_in_HSE06": "One Ca lies between the sites, with 6 O at 2.15 to 2.34 Å. A 4-fold site of Ga is empty, 1.65 Å from the Ca. A 4-fold site of Ga is empty, 1.61 Å from the Ca. The two empty sites are 3.04 Å apart. Of the host's other atoms, these have drawn together: O–O from 2.81 to 1.44 Å. Of the host's other atoms, these have drawn apart: Ga–O from 1.94 to 2.55 Å.", "relaxation_is_a_rough_one_from_an_extended_curve_in": "HSE06 and r²SCAN", "relaxation_energy_eV": {"HSE06": 1.22, "DD-r²SCAN": 1.37, "HISS": 1.44, "r²SCAN": 0.72}, "phonon_energy_meV": {"HSE06": 34, "DD-r²SCAN": 35, "HISS": 35, "r²SCAN": 30}, "Huang_Rhys_factor": {"HSE06": 31.0, "DD-r²SCAN": 34.0, "HISS": 36.0, "r²SCAN": 18.0}}, {"charge": 1, "net_spin_μB": 3, "structure_in_HSE06": "One Ca lies between the sites, with 6 O at 2.18 to 2.42 Å. A 4-fold site of Ga is empty, 1.81 Å from the Ca. A 4-fold site of Ga is empty, 1.46 Å from the Ca. The two empty sites are 3.04 Å apart. Of the host's other atoms, these have drawn together: O–O from 2.81 to 1.44 Å. Of the host's other atoms, these have drawn apart: Ga–O from 1.94 to 2.54 Å.", "relaxation_energy_eV": {"HSE06": 1.27, "DD-r²SCAN": 1.44, "HISS": 1.5, "r²SCAN": 0.83}, "phonon_energy_meV": {"HSE06": 38, "DD-r²SCAN": 39, "HISS": 39, "r²SCAN": 37}, "Huang_Rhys_factor": {"HSE06": 29.0, "DD-r²SCAN": 33.0, "HISS": 34.0, "r²SCAN": 18.0}}], "electron_capture": {"reaction": "Ca_Ga–v_Ga(+2) + e⁻ → Ca_Ga–v_Ga(+1)", "centre": "attractive", "energy_released_eV": {"HSE06": 3.46, "DD-r²SCAN": 3.96, "HISS": 3.97, "r²SCAN": 3.08}, "barrier_rests_on_an_extended_curve_in": "HSE06, DD-r²SCAN, HISS and r²SCAN", "Marcus's_barrier_eV": {"HSE06": 0.98, "DD-r²SCAN": 1.16, "HISS": 1.06, "r²SCAN": 1.73}, "emitted_light_eV": {"HSE06": 2.19, "DD-r²SCAN": 2.52, "HISS": 2.47, "r²SCAN": 2.26}, "its_width_at_0_K_eV": {"DD-r²SCAN": 0.59, "HISS": 0.6}, "absorbed_light_that_frees_the_carrier_eV": {"DD-r²SCAN": 5.33}, "no_cross_section": "No usable electron–phonon coupling was obtained."}, "hole_capture": {"reaction": "Ca_Ga–v_Ga(+1) + h⁺ → Ca_Ga–v_Ga(+2)", "centre": "repulsive", "energy_released_eV": {"HSE06": 0.75, "DD-r²SCAN": 1.58, "HISS": 1.42, "r²SCAN": -0.06}, "barrier_rests_on_an_extended_curve_in": "HSE06, DD-r²SCAN and r²SCAN", "barrier_on_the_curves_eV": {"HSE06": 0.05, "DD-r²SCAN": 0.01, "HISS": 0.0}, "Marcus's_barrier_eV": {"HSE06": 0.05, "DD-r²SCAN": 0.01, "HISS": 0.0, "r²SCAN": 0.23}, "emitted_light_eV": {"DD-r²SCAN": 0.21}, "absorbed_light_that_frees_the_carrier_eV": {"HSE06": 2.02, "DD-r²SCAN": 3.02, "HISS": 2.92, "r²SCAN": 0.77}, "no_cross_section": "No usable electron–phonon coupling was obtained."}, "agreement_between_methods": {"the_level_lies": {"in the gap's lower half": "HSE06, DD-r²SCAN and HISS", "outside the gap": "r²SCAN"}, "the_lower_barrier_on_the_curves_is": {"the hole's": "HSE06, DD-r²SCAN, HISS and r²SCAN"}, "the_electron's_capture_is": {"inverted": "HSE06, DD-r²SCAN, HISS and r²SCAN"}, "the_hole's_capture_is": {"not inverted": "HSE06, HISS and r²SCAN", "inverted": "DD-r²SCAN"}, "range_of_λ_among_the_hybrids_as_percent_of_its_mean": 16}, "atoms_in_HSE06": {"orbital_that_takes_the_carrier": "By Löwdin's projections at x = 0.5 and one k-point, which can make like atoms differ, it has 79% on O4 (mostly p), and 2% on the half of the atoms that is furthest from the defect.", "bonds_and_near_distances_that_change_most_Å_from_+2_to_+1": ["Ga1–O4 2.054 → 1.878", "O4–Ca1 2.335 → 2.188", "Ga2–O4 2.000 → 1.854", "Ga2–O10 1.978 → 2.113", "O5–Ca1 2.283 → 2.418", "O9–Ga3 2.158 → 2.056", "O1–O4 3.044 → 3.139", "O3–O5 3.472 → 3.408", "O3–O7 3.773 → 3.726"], "shortest_distances_between_a_vacancy's_neighbours_Å": ["O–O 2.96 → 2.93 (2.96 in the perfect crystal)", "O–O 2.99 → 3.01 (2.96 in the perfect crystal)", "O–O 3.05 → 3.04 (2.95 in the perfect crystal)", "O–O 3.04 → 3.14 (2.95 in the perfect crystal)", "O–O 3.10 → 3.10 (3.04 in the perfect crystal)", "O–O 3.12 → 3.10 (2.96 in the perfect crystal)"], "columns": "atom | place at x = 0, in Å from the defect's middle | move to x = 1, in Å | moments at x = 0 and 1, in μB | Bader charges likewise", "nearest_atoms": ["Ca1 | -0.39 0.01 -0.07 | 0.01 0.17 -0.06 | 0.02 0.01 | 1.63 1.63", "O1 | 1.20 2.99 0.37 | -0.01 0.00 0.05 | 0.84 0.82 | -0.75 -0.76", "O2 | 1.22 -2.99 0.37 | 0.02 -0.02 0.01 | 0.84 0.84 | -0.75 -0.75", "O3 | -0.23 -1.49 -1.86 | -0.01 -0.01 0.05 | 0.85 0.87 | -0.77 -0.77", "O4 | -0.23 1.50 -1.87 | -0.04 -0.04 -0.04 | 0.85 0.01 | -0.77 -1.36", "O5 | -1.28 -1.44 1.45 | 0.01 0.01 -0.02 | 0.00 0.00 | -1.34 -1.34", "O6 | -1.29 1.45 1.45 | -0.02 0.02 0.01 | 0.00 0.00 | -1.35 -1.35", "O7 | 1.31 -0.01 1.25 | -0.01 -0.01 -0.01 | 0.00 0.00 | -0.67 -0.66", "O8 | -2.67 0.00 -0.53 | -0.02 0.00 0.00 | 0.01 0.01 | -1.36 -1.36", "Ga1 | 0.17 -0.01 -3.21 | -0.05 0.08 0.10 | 0.02 0.01 | 2.03 2.02", "Ga2 | 0.10 3.12 -2.99 | -0.04 -0.11 0.12 | 0.01 0.00 | 2.06 2.04", "O9 | -1.78 2.98 -3.58 | -0.03 0.05 -0.05 | 0.02 0.00 | -1.34 -1.34", "O10 | 0.26 4.56 -4.33 | 0.00 -0.01 0.03 | 0.00 0.00 | -1.34 -1.34", "Ga3 | -1.62 4.58 -5.03 | 0.01 -0.03 0.03 | 0.00 0.00 | 2.05 2.05"]}, "curves_in_HSE06": {"columns": "x | Q in u½Å | the cell's energy in eV above its own minimum, of Ca_Ga–v_Ga(+2) | of Ca_Ga–v_Ga(+1). Brackets mark a point that the curve leaves out, as one charge's electrons are changing their state there or before it, and a dash one that wasn't obtained.", "points": ["-1.71 | -4.42 | 2.601 | –", "-1.25 | -3.23 | 1.398 | –", "-0.81 | -2.10 | 0.596 | –", "-0.39 | -1.00 | 0.137 | (1.228)", "0.00 | 0.00 | 0.000 | (0.976)", "0.25 | 0.65 | 0.058 | 0.596", "0.50 | 1.30 | 0.233 | 0.275", "0.75 | 1.94 | 0.521 | 0.071", "1.00 | 2.59 | (0.886) | 0.000", "1.35 | 3.51 | (1.255) | 0.154", "1.69 | 4.39 | – | 0.617", "2.03 | 5.25 | – | 1.419", "2.36 | 6.12 | – | 2.622"]}, "host_crystal": {"primitive_cell_Å": ["0.0000 3.0398 0.0000", "-1.3888 0.0000 5.6410", "6.1283 -1.5199 0.0022"], "supercell_matrix": [[-2, -2, -1], [-4, 1, 0], [1, -1, -2]], "nearest_image_Å": 12.6, "means_over_directions_in_r²SCAN": {"optical_permittivity": 3.78, "static_permittivity": 11.0, "mean_longitudinal_optical_phonon_meV": 80}, "masses_of_one_band_and_valley_in_HSE06": {"electron": {"density_of_states": 0.27, "harmonic_mean": 0.27}, "hole": {"density_of_states": 3.7, "harmonic_mean": 3.6}}}, "notes_on_the_results": {"notes_with_values_in_HSE06_unless_they_name_another_method": ["In Ca_Ga–v_Ga(+2), Ca has left its site.", "Ca_Ga–v_Ga(+2) is never the lowest charge (a negative U), by at least 0.32 eV: +3 and +1 are equal at 0.21 eV from the valence band's edge, though their lowest states and its own aren't all on one kind of site.", "The search for starts, in HSE06 or r²SCAN, met a state well under its own lowest Ca_Ga–v_Ga(+2), at this charge or another, in which the host had rearranged further or another defect had formed. That state wasn't taken as a start.", "In the search for starts Ca_Ga–v_Ga(+2) had another spin within 0.1 eV, so its spin is undecided.", "This Ca_Ga–v_Ga(+1) lies 0.86 eV above the lowest that was found at that charge, which lies on site 1 of Ga's 2 kinds (4 O at a mean 1.84 Å in the crystal) and site 2 of Ga's 2 kinds (6 O at a mean 2.00 Å in the crystal) and has a net spin of 1 μB against this one's 3. The level between the two charges' lowest states, which needs a change of site, is at -0.11 eV from the valence band's edge.", "In Ca_Ga–v_Ga(+1), Ca has left its site.", "The search for starts, in HSE06 or r²SCAN, met a state well under its own lowest Ca_Ga–v_Ga(+1), at this charge or another, in which the host had rearranged further or another defect had formed. That state wasn't taken as a start.", "One carrier changes the net spin by only 1 μB, so no single capture joins the two charges' lowest states.", "In HSE06 and r²SCAN the carrier changes its orbital on the defect between the minima. The curves keep to one orbital, so barriers beyond that change are less sure.", "In r²SCAN the level lies outside the gap, so one of the two charges would give up its carrier to a band.", "In r²SCAN a second electron changes its orbital between the two states, so a real capture probably passes through an excited state."]}, "run_times": ["HSE06 relaxation and search for lower electronic states in our DFT code, 4 runs (169 atoms): 42 to 54 s each on one H100.", "HSE06 in our DFT code: both charges' relaxations, the points of both curves, and the searches for lower electronic states (169 atoms): 267 s on one H100.", "HSE06 relaxation of the perfect supercell, and band edges in the primitive cell, in our DFT code (170 atoms): 19 s on one H200.", "HSE06 electron–phonon couplings with the band edges in our DFT code (169 atoms): 214 s on one H100.", "DD-r²SCAN in our DFT code: both charges' relaxations, the points of both curves, and the searches for lower electronic states (169 atoms): 372 s on one H100.", "DD-r²SCAN relaxation of the perfect supercell, and band edges in the primitive cell, in our DFT code (170 atoms): 17 s on one H200.", "HISS in our DFT code: both charges' relaxations, the points of both curves, and the searches for lower electronic states (169 atoms): 390 s on one H100.", "HISS relaxation of the perfect supercell, and band edges in the primitive cell, in our DFT code (170 atoms): 51 s on one H200.", "r²SCAN in our DFT code: both charges' relaxations, the points of both curves, and the searches for lower electronic states (169 atoms): 1,433 s on 32 vCPUs (AMD EPYC 9755).", "r²SCAN relaxation of the perfect supercell, and band edges in the primitive cell, in our DFT code (170 atoms): 20 s on 32 vCPUs (AMD EPYC)."]}